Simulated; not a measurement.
{"molecule": "Sc(OMe)3", "what": "The cross section and rate for the ionisation of trimethoxoscandium by electrons, with its polarisability, in the gas", "formula": "C3H9O3Sc", "ligands": {"OMe": "methoxo"}, "about": "Each species is calculated as one molecule in vacuum, in its lowest form found. Molecules are chosen to fill series, and some have never been made.", "series": ["The ions of M(OMe)3, in the gas", "The ions of ScX3, in the gas", "The ions of ScH₃₋ₙ(OMe)ₙ, in the gas", "The ions of ScCl₃₋ₙ(OMe)ₙ, in the gas", "The ions of Sc(OMe)ₙ, in the gas"], "method": {"structure": "The lowest form found of the neutral, a singlet, from starts that the learned potential OrbMol-v2 proposed. It was relaxed in ωB97X-D3(BJ), in PySCF.", "cross_section": "The binary-encounter-Bethe (BEB) model of Kim and Rudd (Phys. Rev. A 50, 3954), a formula with no fitted constant, on the binding and kinetic energies of Hartree–Fock orbitals from PySCF 2.15.1. Those are in def2-TZVP. The level with the largest share (99%) of the orbital that ωB97X-D3(BJ)'s ion lacks is moved to ωB97M-V's vertical ionisation energy, as is any that lies above that, and the others keep Hartree–Fock's energies, which are often too deep. The rates depend strongly on those levels, so they're rougher than the peak. It's the total over all the ions that a collision gives, but leaves out excitation followed by autoionisation. Orbitals of like energies are listed together. Atoms beyond Ne have that basis uncontracted, and SBKJC core potentials, after Huo and Kim (Chem. Phys. Lett. 319, 576). Ionisation from those cores is left out.", "on_G₀W₀'s_levels": "The same sum, on ωB97X-D3(BJ)'s orbitals in that basis, with their binding energies from PySCF's G₀W₀ (density-fitted, by analytic continuation), and with no level moved. Each estimates a band of the photoelectron spectrum, without spin–orbit coupling, though beyond about 20 eV a real band often breaks up into satellites. Levels that DFT puts deeper than 40 eV only keep DFT's energies, and are marked so. A level's make-up is Löwdin's, in the free atoms' orbitals.", "dipole_and_polarisability": "ωB97M-V without its VV10 term, in PySCF, with all electrons in x2c-TZVPPall and diffuse functions. The polarisability is the electronic part alone, from the dipole in small static fields."}, "checks_against_measurements": ["On 1 measured peak cross section of a transition metal's compound, BEB on Hartree–Fock's levels is off by 0.30 Å² (2.0%), but that is too few to judge. BEB on G₀W₀'s levels is off by 9.7%.", "The rates, and the cross sections away from the peak, aren't checked.", "On 23 measured first photoelectron bands of transition metals' compounds (mostly closed shells), G₀W₀ is off by a mean of 0.25 eV (2.6%) and at most 0.7 eV, which passes the limit of 5% that was set beforehand. Their deeper levels aren't checked.", "On 16 measured polarisabilities (of hydrides, halides, three metallocenes and OsO4), ωB97M-V is off by a mean of 0.31 Å³ (3.6%), which passes the limit of 6% that was set beforehand, as do its trends. It had no case like this one, so this counts as unchecked."], "vertical_ionisation_energy_eV": {"ωB97M-V": 9.48, "PBE0-D3(BJ)": 8.85, "r²SCAN-D4": 8.42, "B2GP-PLYP-D3(BJ)": 9.22, "CCSD(T)": 9.55}, "Hartree–Fock_orbitals_[binding_eV,kinetic_eV,electrons]": [[11.1, 54.4, 2, "moved to the ionisation energy"], [11.5, 50.1, 6], [11.7, 49.5, 4], [15.9, 50.8, 4], [16.2, 33.4, 8], [16.4, 38.6, 4], [16.5, 51.2, 2], [24.1, 43.7, 6], [34.8, 71.3, 6], [44.1, 56.4, 6], [71.6, 32.5, 2], [306.4, 436.1, 6], [558.1, 794.4, 6]], "BEB_cross_section_Å²": {"10 eV": 0.054, "12 eV": 0.427, "15 eV": 1.82, "20 eV": 5.0, "30 eV": 10.1, "50 eV": 14.8, "70 eV": 16.2, "100 eV": 16.3, "200 eV": 13.5, "500 eV": 8.22, "1000 eV": 5.05}, "its_peak": {"eV": 85, "Å²": 16.4}, "BEB_rate_coefficient_for_Maxwellian_electrons_m³_per_s": {"kT = 2 eV": {"value": 2.9e-16, "with_the_methods'_highest_and_lowest_ionisation_energies": [2.9e-16, 4.1e-16]}, "kT = 3 eV": {"value": 2.6e-15, "with_the_methods'_highest_and_lowest_ionisation_energies": [2.5e-15, 3.1e-15]}, "kT = 5 eV": {"value": 1.8e-14, "with_the_methods'_highest_and_lowest_ionisation_energies": [1.8e-14, 2e-14]}, "kT = 10 eV": {"value": 1e-13, "with_the_methods'_highest_and_lowest_ionisation_energies": [1e-13, 1.1e-13]}}, "on_G₀W₀'s_levels": {"G₀W₀_levels_[binding_eV,kinetic_eV,electrons,make-up]": [[9.7, 58.2, 2, "78% O 2p"], [10.1, 53.5, 2, "75% O 2p"], [10.4, 52.9, 8, "64% O 2p"], [14.6, 52.6, 4, "49% O 2p, 28% C 2p"], [15.0, 32.2, 8, "49% C 2p, 25% H 1s"], [15.0, 38.0, 4, "40% C 2p, 31% O 2p"], [15.1, 53.2, 2, "56% O 2p, 23% C 2p"], [21.5, 45.8, 6, "35% C 2s, 32% H 1s"], [29.6, 71.1, 6, "63% O 2s"], [38.5, 55.8, 6, "95% Sc 3p"], [61.2, 32.1, 2, "97% Sc 3s", "DFT's"], [280.4, 435.6, 6, "99% C 1s", "DFT's"], [521.9, 793.8, 6, "100% O 1s", "DFT's"]], "BEB_cross_section_Å²": {"10 eV": 0.0259, "12 eV": 0.974, "15 eV": 2.61, "20 eV": 6.68, "30 eV": 12.4, "50 eV": 17.4, "70 eV": 18.8, "100 eV": 18.7, "200 eV": 15.3, "500 eV": 9.23, "1000 eV": 5.65}, "its_peak": {"eV": 81, "Å²": 18.9}, "BEB_rate_coefficient_for_Maxwellian_electrons_m³_per_s": {"kT = 2 eV": 4.7e-16, "kT = 3 eV": 3.8e-15, "kT = 5 eV": 2.4e-14, "kT = 10 eV": 1.3e-13}, "agreement": "Its first level, at 9.71 eV, is 3% above ωB97M-V's vertical ionisation energy. Its peak is 15% above that on Hartree–Fock's levels, and its rate at kT = 3 eV is 48% above theirs."}, "in_ωB97M-V": {"dipole_moment_D": 0.01, "mean_polarisability_Å³": 13.2}, "atoms_in_ωB97X-D3(BJ)_Å": "Sc 0.000 0.000 0.000; C -1.954 -1.868 -1.838; O -1.117 -1.081 -1.049; H -2.448 -1.265 -2.623; H -1.385 -2.671 -2.341; H -2.744 -2.346 -1.230; C 1.350 2.687 -1.282; O 0.772 1.541 -0.741; H 0.621 3.251 -1.893; H 2.205 2.430 -1.933; H 1.722 3.362 -0.488; C 0.603 -0.814 3.108; O 0.345 -0.457 1.787; H 0.407 -1.890 3.279; H -0.035 -0.242 3.806; H 1.657 -0.615 3.378", "run_times": ["ωB97X-D3(BJ) relaxations of a neutral species, with its vibrations, and its single points in four functionals and with spin–orbit coupling, and its ions at that structure, its Hartree–Fock orbitals and its dipole in small fields, in PySCF (16 atoms): 704 s on 8 vCPUs (AMD EPYC).", "ωB97X-D3(BJ) single points of a neutral and its cation, with the neutral's Hartree–Fock orbitals and G0W0 levels, in PySCF (16 atoms): 150 s on 8 vCPUs (AMD EPYC)."]}